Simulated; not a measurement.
{"formula": "Zr2Pt2GaBi", "space_group": "I-42d", "property": "large polarons", "method": {"name": "r²SCAN, by Fröhlich's model and Feynman's solution of it, from the band masses, the Born charges and the vibrations at Γ", "program": "dft", "known_error": "In our tests on six simple semiconductors and halides, the electrons' coupling lay within 20% of the value that follows from measurements in five (listed by Devreese, arXiv:cond-mat/0004497) and was half of it in CuCl (whose measured phonon we took from memory), and holes, edges of d or f bands and compounds of Pb, Bi or Po weren't tested."}, "notes": ["Spin–orbit coupling is left out. Where an edge is made of the levels of Pt or Bi, other than s levels, it can change that carrier's mass severalfold, and the other values change with the mass.", "Masses are in electron masses, at the polar phonons' energy from each band edge, and α is the Fröhlich coupling. The model leaves out short-range forces, which can trap a carrier whatever its α.", "Here k is in the reciprocal vectors of the cell that is given.", "The remaining notes are on the crystal's structure and ground state.", "In an intermetallic compound, boride, carbide or silicide of a transition metal, the gap in r²SCAN can be too wide as well as too narrow.", "With spin–orbit coupling a gap in r²SCAN is usually too narrow, so it needn't be nearer the real one than the gap without."], "caution": "Some of these results are doubtful; see the notes after them.", "values": {"electron_frohlich_coupling": 0.252, "electron_polaron_binding_meV": 5.7, "electron_polaron_mass_m_e": 0.9, "hole_frohlich_coupling": 0.295, "hole_polaron_binding_meV": 6.7, "hole_polaron_mass_m_e": 1.2, "mean_longitudinal_polar_phonon_meV": 23}, "structure": {"cell": {"a": 6.359, "c": 12.672}, "sites": [["Zr", "8c", 0, 0, 0.2442], ["Pt", "8d", 0.2343, 0.25, 0.125], ["Ga", "4a", 0, 0, 0], ["Bi", "4b", 0, 0, 0.5]], "relaxed_in": "r²SCAN", "starting_structure": "a calculated one from the Open Quantum Materials Database"}, "ground_state": {"method": "r²SCAN", "program": "dft", "energy_above_hull_meV_per_atom": 0, "magnetic_order": "none"}, "notes_on_the_results": {"notes": ["ε∞ is 17.70 and ε₀ is 21.9, and 1/ε∞ − 1/ε₀, as a mean over directions, is 0.0109. The longitudinal polar modes that screen most lie between 19 and 29 meV.", "Electrons, at Γ: the conductivity mass is 0.86, and α uses ⟨√m⟩² = 0.87. Summed over the polar modes, α is 0.25, and with a mean phonon of 23 meV the length √(ħ/2mω) is 14.0 Å. The polaron is bound by 5.7 meV, and its mass is 0.90. Another valley at a point near k = (0.09, 0, 1), 0.07 eV further from the gap, is left out.", "Holes, at Γ: the conductivity mass is 1.1, and α uses ⟨√m⟩² = 1.2, over 3 bands. Summed over the polar modes, α is 0.29, and with a mean phonon of 23 meV the length √(ħ/2mω) is 11.9 Å. The polaron is bound by 6.7 meV, and its mass is 1.2. By direction and band, the masses run from about 0.19 to 6.5 or more, so one mass stands for them only roughly.", "Each band within 0.12 eV of an edge is calculated out to 0.4 Å⁻¹ from it, and interpolated smoothly between the calculated directions. The conductivity mass is from the carriers' mean squared speed in those bands, by Boltzmann's weights. Their kT is set to two fifths of the phonons' energy, so that a parabolic band's current would be carried at that energy.", "For the coupling and the range of masses, a band is taken as a parabola in each direction, which understates α and the polaron's mass where it flattens further out. Where it doesn't reach the phonons' energy, the parabola is fitted where it comes nearest to that, and is rough. In the coupling, a split-off band counts by its Boltzmann factor at 300 K, or is left out if it's over 0.04 eV away and flat in some direction. A polaron's mass is the conductivity mass times the factor that Feynman's whole solution gives for the ellipsoid that best fits its band.", "With so narrow a calculated gap, ε∞ and a light band's mass can be far off, and the polarons' values with them."]}, "run_times": {"this_property": ["r²SCAN DFPT Γ-point phonons, permittivity and Born charges with their ground state (12 atoms, 5×5×5 k-mesh, further k-points of its own for the field's response): 84 s on 16 vCPUs (AMD EPYC).", "r²SCAN single point with band energies, 3 runs (12 atoms, 32 k-points): from 10 s (bands at 7 k-points) to 24 s (bands at 49 k-points) on 4 vCPUs (AMD EPYC), summing to 47 s.", "r²SCAN single point with band energies, 2 runs (12 atoms, 32 k-points): 28 s (bands at 10 k-points) and 97 s (bands at 169 k-points) on 4 vCPUs (Intel Xeon).", "Together these used 34 vCPU-minutes."]}}